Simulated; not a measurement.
{"formula": "Zn2SnO4", "space_group": "Cmmm", "property": "electric field gradients and quadrupole couplings", "method": {"name": "r²SCAN", "program": "dft", "known_error": "In our tests on 74 crystals, 83 quadrupole couplings of various elements lay typically 10% from the measured ones, and within 25% four times in five, though small ones can be far off."}, "notes": ["The gradients are for atoms at rest. Vzz is the tensor's principal value of largest size. A coupling is the size of eQVzz/h, for the isotope's tabulated quadrupole moment Q (Stone, IAEA, INDC(NDS)-0833, 2021). A site's number counts its element's sites in the structure's order.", "Spin–orbit coupling is left out, which can move the gradients at and beside Sn. In our tests it moved some heavy elements' by next to nothing, and Bi's in Bi₂Se₃ by over half.", "The remaining notes are on the crystal's structure and ground state.", "The gap of an oxide of Zn, Cd, In or tetravalent Sn in r²SCAN is often half the real one."], "caution": "The crystal's structure or ground state is in some doubt; see the notes after the results.", "structure": {"cell": {"a": 5.701, "b": 8.912, "c": 3.222}, "sites": [["Zn", "4i", 0, 0.163, 0], ["Sn", "2c", 0.5, 0, 0.5], ["O", "4g", 0.2533, 0, 0], ["O", "4j", 0, 0.2759, 0.5]], "relaxed_in": "r²SCAN", "starting_structure": "a guess, made by putting other elements into another crystal's structure, and relaxing or resizing it with learned potentials"}, "values": {"sites": {"Zn": {"Vzz_1e21_V_per_m2": 5.77, "asymmetry": 0.7, "Vzz_axis": "along a", "isotope": "67Zn", "quadrupole_coupling_size_MHz": 17.0, "highest_NQR_line_MHz": 4.73}, "Sn": {"Vzz_1e21_V_per_m2": -16.1, "asymmetry": 0.35}, "O1": {"Vzz_1e21_V_per_m2": -4.23, "asymmetry": 0.11, "isotope": "17O", "quadrupole_coupling_size_MHz": 2.62, "highest_NQR_line_MHz": 0.783}, "O2": {"Vzz_1e21_V_per_m2": -10.3, "asymmetry": 0.52, "isotope": "17O", "quadrupole_coupling_size_MHz": 6.37, "highest_NQR_line_MHz": 1.82}}}, "ground_state": {"method": "r²SCAN", "program": "dft", "energy_above_hull_meV_per_atom": 51, "magnetic_order": "none"}, "notes_on_the_results": {"notes": ["The remaining notes are on the crystal's structure and ground state.", "Another structure of this formula, one from the Materials Project in space group Imma, lies 32 meV per atom below the crystal."]}, "run_times": {"this_property": ["r²SCAN single point with electric field gradients (7 atoms, 480 k-points): 4 s on 4 vCPUs (AMD EPYC)."]}}